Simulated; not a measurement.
{"formula": "LiScS2", "space_group": "R-3m", "property": "spin–orbit splittings at the band edges", "method": {"name": "r²SCAN with spin–orbit coupling", "program": "dft", "known_error": "In our tests on 11 semiconductors with no atom heavier than tellurium, r²SCAN's split-off energies were typically 5% under the measured ones (in Carrier and Wei, arXiv:cond-mat/0403409), while its gaps are usually too narrow, and its spin splittings have had only one test against measurement (Sakano et al., arXiv:1205.3005)."}, "notes": ["The bands, and so the gap, were made self-consistent with spin–orbit coupling, with no atom moved.", "The crystal has an inversion, which with time reversal keeps every level twofold, so no band's spins are split.", "Coordinates of k are in the reciprocal axes of the conventional cell.", "The remaining notes are on the crystal's structure and ground state.", "The gap in r²SCAN is typically 20 to 30% too narrow, by our tests."], "structure": {"cell": {"a": 3.691, "c": 18.228}, "sites": [["Li", "3a", 0, 0, 0], ["Sc", "3b", 0, 0, 0.5], ["S", "6c", 0, 0, 0.2466]], "relaxed_in": "r²SCAN", "starting_structure": "a calculated one from the Materials Project"}, "values": {"r²SCAN_gap_without_the_coupling_eV": 1.87, "r²SCAN_gap_with_the_coupling_eV": 1.84, "valence_top_at": "Γ", "conduction_bottom_at": "zone-boundary point k = (0, 0.5, 1)", "valence_split_off_energy_eV": 0.096, "valence_spin_splitting_meV": 0, "valence_spin_splitting_coefficient_α_eV_Å": 0, "conduction_spin_splitting_meV": 0, "conduction_spin_splitting_coefficient_α_eV_Å": 0}, "ground_state": {"method": "r²SCAN", "program": "dft", "energy_above_hull_meV_per_atom": 0, "magnetic_order": "none"}, "notes_on_the_results": {"notes": ["Without the coupling, the valence edge at Γ has three levels within 88 meV. With it, the second pair of levels there lies 40 meV lower than the first, and the third 145 meV lower. That fits one threefold level which the crystal field has split, with a split-off energy of 96 meV, though the levels' orbitals weren't examined.", "Without the coupling, the conduction edge isn't a threefold level that lies clear of the other bands, so it gets no split-off energy."]}, "run_times": {"this_property": ["r²SCAN+SOC single point with band energies (4 atoms, 108 k-points, with a search for the band edges over many further k-points): 7 s on 4 vCPUs (AMD EPYC)."]}}